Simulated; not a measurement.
{"material": "Pnma PtSi(100) on Fm-3m NbN(100)", "family": "joints between two conductors", "design": {"substrate": "NbN", "film": "PtSi", "fit": 1}, "method": "One abrupt interface between two stoichiometric slabs in vacuum, at 0 K, with the film strained to the substrate. Indices are on the axes of each space group's standard setting. Each crystal was relaxed beforehand in r²SCAN+rVV10 in VASP. The learned potential PET-MAD ranked its faces and endings, and with D3 chose the arrangement, and but for magnetic metals and some other magnets set the film's thinning and inner displacements and each slab's far face, which DFT holds as they are. r²SCAN+rVV10 in our DFT code (PAW, 480 eV, dipole correction) relaxed up to 6 Å on each side of the interface, and the same atoms of each slab alone, for up to three pairs of endings. The values are those of the pair with the highest work of separation less the cost of its two cuts, which is the potential's less what the bare slabs gain in DFT.", "check_against_measurements": {"summary": "The works were compared with published values for 30 pairs. The 6 pairs of solid elements, whose values rest on estimated surface energies, were 0.27 J/m² off (root mean square), but the 24 of a metal on a carbide, nitride or boride, mostly measured as liquid drops and then raised by 28% (the median by which the solid metals' calculated surface energies exceed their liquids' measured surface tensions), were 1.3 J/m² too high on average, and their differences hardly beat predicting none (1.15 against 1.26 J/m²). The work functions of 41 faces, nearly all of elements, were 0.31 eV off, and 0.11 eV too low on average. Works between other compounds, and the distance, are unchecked. About a fifth of the library was added after this comparison: most of its magnets, ordered alloys and semimetals, every crystal of over 24 atoms, and those with Pr, Nd or a noble gas.", "properties": {"work of separation": {"bar": "missed, with an error in a change of 1.18 J/m², against a bar of 0.45 and 1.44 for predicting no change", "least_change_taken_as_resolved": "1.45 J/m²"}, "contact potential": {"bar": "missed, with an error in a change of 0.41 eV, against a bar of 0.30 and 0.82 for predicting no change", "least_change_taken_as_resolved": "0.45 eV"}}}, "warnings": ["Nothing tests how far the two crystals would react in time, or whether this interface could be grown. Other faces, endings or oxygen contents can give very different values."], "substrate": {"formula": "NbN", "space_group": "Fm-3m", "lattice_lengths_A": [4.404, 4.404, 4.404], "face": "(100)", "cells_in_the_ending": 1, "outer_planes_before_relaxing": "NbN, NbN at 2.2 Å", "on_the_relaxed_bare_face": "each element's outermost atom lies at a depth of 0.0 Å for N and 0.4 Å for Nb", "bare_work_function_eV": 2.99}, "film": {"formula": "PtSi", "space_group": "Pnma", "lattice_lengths_A": [5.611, 3.606, 5.932], "face": "(100)", "cells_in_the_ending": 1, "outer_planes_before_relaxing": "Si, Pt₂ at 1.0 Å, Si at 2.0 Å, Si at 2.8 Å", "on_the_relaxed_bare_face": "each element's outermost atom lies at a depth of 0.0 Å for Si and 0.8 Å for Pt", "note": "The lattice lengths are the unstrained crystal's, and the bare levels the strained film's.", "bare_work_function_eV": 5.13}, "fit": "5 cells of PtSi(100) on 11 of NbN(100), with [011] along [01-3], in 106.7 Å² and 232 atoms; the film is strained by +1.1% and −1.3% in the plane and +0.2% along its normal", "values": {"work_of_separation_J_per_m2": 2.45, "shortest_distance_across_A": 1.82, "contact_potential_eV": 2.14}, "standard_errors": {}, "definitions": {"work_of_separation_J_per_m2": "The energy to part the interface into two relaxed slabs, with the film still strained.", "shortest_distance_across_A": "The shortest distance between an atom of the substrate and one of the film.", "contact_potential_eV": "The film's work function less the substrate's, on the bare faces that join."}, "search": ["the learned potential PET-MAD, with D3's dispersion, relaxed 32 placings, and has a work of separation of 2.29 J/m² for this one", "NbN ends, before relaxing and in one cell of its face, in NbN, NbN at 2.2 Å", "PtSi ends, before relaxing and in one cell of its face, in Si, Pt₂ at 1.0 Å, Si at 2.0 Å, Si at 2.8 Å"], "other_endings": [], "bonding": "shortest distance across 1.82 Å (Si–N, the film's atom first); contacts within 1.17 times their covalent radii and 0.7 Å of both atoms' shortest: Si–N 2.8 per nm² at 1.82–1.94 Å, Si–Nb 3.7 per nm² at 2.55–3.00 Å, Pt–Nb 11.2 per nm² at 2.55–3.23 Å", "structure": {"cell_A": [[3.114, 6.229, 0.0], [-12.457, 9.343, 0.0], [0.0, 0.0, 40.32]], "symbols": "Nb N Nb N Nb N Nb N Nb N Nb N Nb N Nb N Nb N Nb N Nb N Nb N Nb N Nb N Nb N Nb N Nb N Nb N Nb N Nb N Nb N Nb N Nb N Nb N Nb N Nb N Nb N Nb N Nb N Nb N Nb N Nb N Nb N Nb N Nb N Nb N Nb N Nb N Nb N Nb N Nb N Nb N Nb N Nb N Nb N Nb N Nb N Nb N Nb N Nb N Nb N Nb N Nb N Nb N Nb N Nb N Nb N Nb N Nb N Nb N Nb N Nb N Nb N Nb N Nb N Nb N Si Pt Pt Si Si Pt Pt Si Si Pt Pt Si Si Pt Pt Si Si Pt Pt Si Si Pt Pt Si Si Pt Pt Si Si Pt Pt Si Si Pt Pt Si Si Pt Pt Si Si Pt Pt Si Si Pt Pt Si Si Pt Pt Si Si Pt Pt Si Si Pt Pt Si Si Pt Pt Si Si Pt Pt Si Si Pt Pt Si Si Pt Pt Si Si Pt Pt Si Si Pt Pt Si Si Pt Pt Si Si Pt Pt Si Si Pt Pt Si Si Pt Pt Si", "substrate_atoms": 132, "positions_from_the_learned_potential_A": [[-7.78, 10.9, 7.37], [-9.34, 9.34, 7.1], [-9.34, 9.34, 9.29], [-7.78, 10.9, 9.48], [-7.79, 10.9, 11.65], [-9.34, 9.34, 11.65], [-9.07, 9.37, 13.84], [-7.76, 11.17, 13.82], [-7.64, 10.86, 16.03], [-9.36, 9.43, 16.04], [-9.07, 9.49, 18.19], [-7.74, 11.05, 18.18], [-7.78, 14.01, 7.37], [-9.34, 12.46, 7.1], [-9.34, 12.46, 9.29], [-7.78, 14.02, 9.48], [-7.79, 14.01, 11.65], [-9.34, 12.46, 11.65], [-9.34, 12.68, 13.87], [-7.61, 14.12, 13.86], [-7.88, 14.09, 16.05], [-9.19, 12.44, 16.12], [-9.33, 12.48, 18.8], [-7.67, 14.06, 18.31], [-4.67, 7.79, 7.37], [-6.22, 6.23, 7.1], [-6.23, 6.23, 9.29], [-4.67, 7.79, 9.48], [-4.67, 7.79, 11.65], [-6.23, 6.23, 11.65], [-5.96, 6.24, 13.82], [-4.61, 8.03, 13.78], [-4.64, 7.67, 15.95], [-6.27, 6.27, 16.0], [-6.19, 6.27, 18.82], [-4.78, 7.77, 18.07], [-4.67, 10.9, 7.37], [-6.22, 9.34, 7.1], [-6.23, 9.34, 9.29], [-4.67, 10.9, 9.48], [-4.67, 10.9, 11.65], [-6.23, 9.34, 11.65], [-6.23, 9.56, 13.85], [-4.56, 11.05, 13.83], [-4.71, 10.98, 16.05], [-6.07, 9.29, 16.06], [-6.2, 9.43, 18.25], [-4.45, 10.96, 18.17], [-7.78, 7.79, 7.37], [-6.22, 12.46, 7.1], [-6.23, 12.46, 9.29], [-7.78, 7.79, 9.48], [-7.79, 7.79, 11.65], [-6.23, 12.46, 11.65], [-6.07, 12.6, 13.78], [-7.5, 7.78, 13.81], [-7.72, 7.91, 16.04], [-6.23, 12.61, 15.96], [-6.07, 12.36, 18.1], [-7.66, 7.77, 18.18], [-1.55, 4.67, 7.37], [-3.11, 3.12, 7.1], [-3.11, 3.12, 9.29], [-1.56, 4.67, 9.48], [-1.56, 4.67, 11.65], [-3.11, 3.11, 11.65], [-2.99, 3.04, 13.88], [-1.47, 4.75, 13.88], [-1.52, 4.81, 16.21], [-3.07, 3.3, 16.14], [-3.1, 3.02, 18.35], [-1.5, 4.69, 18.41], [-1.55, 7.79, 7.37], [-3.11, 6.23, 7.1], [-3.11, 6.23, 9.29], [-1.56, 7.79, 9.48], [-1.56, 7.79, 11.65], [-3.11, 6.23, 11.65], [-3.16, 6.33, 13.83], [-1.61, 7.89, 13.87], [-1.35, 7.86, 16.1], [-2.94, 6.36, 16.0], [-3.25, 6.33, 18.16], [-1.57, 7.8, 18.26], [-4.67, 4.67, 7.37], [-3.11, 9.34, 7.1], [-3.11, 9.34, 9.29], [-4.67, 4.67, 9.48], [-4.67, 4.67, 11.65], [-3.11, 9.34, 11.65], [-3.01, 9.53, 13.78], [-4.44, 4.62, 13.79], [-4.6, 4.88, 15.96], [-3.05, 9.42, 16.01], [-2.92, 9.45, 18.2], [-4.66, 4.78, 18.12], [-10.89, 10.9, 7.37], [-12.45, 9.34, 7.1], [-12.46, 9.34, 9.29], [-10.9, 10.9, 9.48], [-10.9, 10.9, 11.65], [-12.46, 9.34, 11.65], [-12.33, 9.32, 13.89], [-10.71, 10.88, 13.81], [-10.82, 11.1, 16.04], [0.02, 0.19, 16.05], [-0.02, 0.07, 18.21], [-10.7, 10.92, 18.19], [1.56, 4.67, 7.37], [0.01, 3.12, 7.1], [0.0, 3.12, 9.29], [1.56, 4.67, 9.48], [1.56, 4.67, 11.65], [0.0, 3.11, 11.65], [0.24, 3.2, 13.82], [1.53, 4.92, 13.78], [1.73, 4.66, 15.96], [-0.02, 3.22, 16.03], [0.32, 3.12, 18.2], [1.69, 4.72, 18.14], [-1.55, 1.56, 7.37], [0.01, 6.23, 7.1], [0.0, 6.23, 9.29], [-1.56, 1.56, 9.48], [-1.56, 1.56, 11.65], [0.0, 6.23, 11.65], [0.06, 6.49, 13.84], [-1.29, 1.63, 13.8], [-1.64, 1.65, 15.98], [0.13, 6.19, 16.06], [0.0, 6.41, 18.26], [-1.51, 1.62, 18.11], [-2.18, 7.3, 33.22], [-2.02, 9.53, 32.42], [-2.19, 3.0, 32.31], [-2.06, 5.2, 31.47], [-0.53, 8.29, 30.62], [-2.61, 9.14, 29.58], [-1.74, 3.3, 29.49], [-3.8, 4.16, 28.62], [-2.19, 7.29, 27.74], [-2.01, 9.54, 26.78], [-2.26, 2.93, 26.72], [-2.07, 5.17, 25.76], [-0.52, 8.31, 24.93], [-2.56, 9.19, 23.99], [-1.72, 3.34, 23.94], [-3.76, 4.23, 22.94], [-2.11, 7.34, 22.02], [-2.07, 9.62, 21.17], [-2.34, 2.98, 21.16], [-1.89, 5.09, 20.16], [-4.04, 10.41, 33.22], [-7.0, 6.41, 32.42], [-4.06, 6.11, 32.31], [-3.93, 8.31, 31.47], [-5.52, 5.17, 30.62], [-7.59, 6.03, 29.58], [-3.6, 6.42, 29.49], [-5.67, 7.28, 28.62], [-4.06, 10.41, 27.74], [-6.99, 6.42, 26.78], [-4.13, 6.04, 26.72], [-3.94, 8.29, 25.76], [-5.45, 5.2, 24.91], [-7.53, 6.07, 24.04], [-3.54, 6.47, 23.85], [-5.61, 7.3, 22.98], [-4.09, 10.35, 22.17], [-6.98, 6.31, 21.29], [-4.01, 6.12, 20.99], [-3.95, 8.37, 20.28], [-9.03, 7.3, 33.22], [-8.87, 9.53, 32.42], [-5.93, 9.22, 32.31], [-5.8, 11.43, 31.47], [-7.38, 8.29, 30.62], [-9.46, 9.14, 29.58], [-5.47, 9.53, 29.49], [-7.53, 10.39, 28.62], [-9.05, 7.29, 27.74], [-8.86, 9.54, 26.78], [-6.0, 9.16, 26.72], [-5.81, 11.4, 25.76], [-7.38, 8.31, 24.95], [-9.43, 9.18, 23.96], [-5.47, 9.56, 23.95], [-7.52, 10.41, 22.9], [-9.0, 7.32, 22.14], [-8.93, 9.51, 21.1], [-6.02, 9.13, 21.12], [-5.88, 11.41, 20.49], [-10.9, 10.41, 33.22], [-10.74, 12.64, 32.42], [-7.8, 12.34, 32.31], [-10.78, 8.31, 31.47], [-9.25, 11.4, 30.62], [1.13, 2.91, 29.58], [-7.34, 12.65, 29.49], [-9.4, 13.51, 28.62], [-10.91, 10.41, 27.74], [-10.73, 12.65, 26.78], [-7.86, 12.27, 26.72], [-10.79, 8.29, 25.76], [-9.23, 11.42, 24.93], [1.16, 2.96, 23.99], [-7.31, 12.67, 23.95], [-9.4, 13.54, 23.0], [-10.92, 10.36, 22.1], [-10.77, 12.58, 21.19], [-7.94, 12.39, 21.2], [-10.73, 8.25, 20.11], [-0.31, 4.18, 33.22], [-0.15, 6.41, 32.42], [2.79, 6.11, 32.31], [-0.19, 2.09, 31.47], [1.34, 5.17, 30.62], [-0.74, 6.03, 29.58], [-12.32, 9.53, 29.49], [1.19, 7.28, 28.62], [-0.33, 4.18, 27.74], [-0.14, 6.42, 26.78], [2.72, 6.04, 26.72], [-0.2, 2.06, 25.76], [1.35, 5.2, 24.94], [-0.7, 6.07, 23.98], [-12.31, 9.57, 23.91], [1.22, 7.3, 22.94], [-0.33, 4.17, 22.13], [-0.11, 6.34, 21.16], [2.81, 5.98, 21.06], [-0.3, 2.02, 20.42]], "relaxed_positions_A": [[-7.78, 10.9, 7.37], [-9.34, 9.34, 7.1], [-9.34, 9.34, 9.29], [-7.78, 10.9, 9.48], [-7.79, 10.9, 11.65], [-9.34, 9.34, 11.65], [-9.51, 9.21, 13.83], [-7.99, 10.87, 13.84], [-7.73, 10.93, 16.05], [-9.35, 9.39, 16.02], [-9.13, 9.38, 18.2], [-7.89, 11.01, 18.21], [-7.78, 14.01, 7.37], [-9.34, 12.46, 7.1], [-9.34, 12.46, 9.29], [-7.78, 14.02, 9.48], [-7.79, 14.01, 11.65], [-9.34, 12.46, 11.65], [-9.49, 12.49, 13.94], [-7.75, 13.75, 13.82], [-7.78, 14.0, 16.0], [-9.26, 12.45, 16.19], [-9.48, 12.41, 18.81], [-7.76, 14.01, 18.31], [-4.67, 7.79, 7.37], [-6.22, 6.23, 7.1], [-6.23, 6.23, 9.29], [-4.67, 7.79, 9.48], [-4.67, 7.79, 11.65], [-6.23, 6.23, 11.65], [-6.07, 6.21, 13.82], [-4.79, 7.84, 13.92], [-4.62, 7.67, 16.17], [-6.3, 6.22, 16.03], [-6.31, 6.15, 18.86], [-4.79, 7.79, 18.32], [-4.67, 10.9, 7.37], [-6.22, 9.34, 7.1], [-6.23, 9.34, 9.29], [-4.67, 10.9, 9.48], [-4.67, 10.9, 11.65], [-6.23, 9.34, 11.65], [-6.24, 9.51, 13.8], [-4.5, 10.87, 13.87], [-4.8, 10.9, 16.06], [-6.16, 9.26, 16.02], [-6.39, 9.31, 18.23], [-4.53, 10.89, 18.14], [-7.78, 7.79, 7.37], [-6.22, 12.46, 7.1], [-6.23, 12.46, 9.29], [-7.78, 7.79, 9.48], [-7.79, 7.79, 11.65], [-6.23, 12.46, 11.65], [-6.21, 12.19, 13.75], [-7.79, 7.74, 13.79], [-7.72, 7.82, 16.07], [-6.21, 12.55, 15.88], [-6.21, 12.26, 18.1], [-7.74, 7.61, 18.21], [-1.55, 4.67, 7.37], [-3.11, 3.12, 7.1], [-3.11, 3.12, 9.29], [-1.56, 4.67, 9.48], [-1.56, 4.67, 11.65], [-3.11, 3.11, 11.65], [-3.08, 2.94, 13.84], [-1.61, 4.68, 13.9], [-1.52, 4.73, 16.24], [-3.12, 3.27, 16.04], [-3.19, 2.92, 18.22], [-1.66, 4.62, 18.42], [-1.55, 7.79, 7.37], [-3.11, 6.23, 7.1], [-3.11, 6.23, 9.29], [-1.56, 7.79, 9.48], [-1.56, 7.79, 11.65], [-3.11, 6.23, 11.65], [-3.27, 6.16, 13.8], [-1.68, 7.73, 13.9], [-1.43, 7.83, 16.11], [-2.98, 6.26, 15.96], [-3.36, 6.18, 18.13], [-1.65, 7.64, 18.33], [-4.67, 4.67, 7.37], [-3.11, 9.34, 7.1], [-3.11, 9.34, 9.29], [-4.67, 4.67, 9.48], [-4.67, 4.67, 11.65], [-3.11, 9.34, 11.65], [-3.19, 9.16, 13.76], [-4.69, 4.46, 13.79], [-4.68, 4.84, 15.95], [-3.11, 9.36, 15.97], [-2.93, 9.3, 18.16], [-4.76, 4.68, 18.12], [-10.89, 10.9, 7.37], [-12.45, 9.34, 7.1], [-12.46, 9.34, 9.29], [-10.9, 10.9, 9.48], [-10.9, 10.9, 11.65], [-12.46, 9.34, 11.65], [-12.22, 9.28, 13.86], [-10.9, 10.92, 13.86], [-10.92, 11.04, 16.1], [-0.03, 0.01, 16.03], [-0.12, 0.04, 18.2], [-10.76, 10.82, 18.23], [1.56, 4.67, 7.37], [0.01, 3.12, 7.1], [0.0, 3.12, 9.29], [1.56, 4.67, 9.48], [1.56, 4.67, 11.65], [0.0, 3.11, 11.65], [0.06, 3.22, 13.82], [1.55, 4.86, 13.76], [1.58, 4.53, 15.92], [-0.13, 3.11, 16.02], [0.21, 3.03, 18.21], [1.6, 4.65, 18.12], [-1.55, 1.56, 7.37], [0.01, 6.23, 7.1], [0.0, 6.23, 9.29], [-1.56, 1.56, 9.48], [-1.56, 1.56, 11.65], [0.0, 6.23, 11.65], [-0.03, 6.38, 13.79], [-1.36, 1.51, 13.78], [-1.74, 1.55, 15.93], [0.05, 6.13, 16.0], [-0.11, 6.28, 18.26], [-1.62, 1.55, 18.07], [-2.38, 7.16, 33.2], [-2.23, 9.39, 32.4], [-2.4, 2.85, 32.28], [-2.27, 5.06, 31.45], [-0.74, 8.15, 30.6], [-2.82, 9.0, 29.55], [-1.95, 3.16, 29.47], [-4.01, 4.02, 28.59], [-2.4, 7.15, 27.72], [-2.22, 9.39, 26.76], [-2.47, 2.79, 26.7], [-2.28, 5.03, 25.74], [-0.72, 8.17, 24.9], [-2.77, 9.04, 23.97], [-1.91, 3.17, 23.91], [-3.97, 4.04, 22.86], [-2.32, 7.17, 22.0], [-2.34, 9.38, 21.13], [-2.53, 2.85, 21.11], [-2.05, 4.95, 20.17], [-4.25, 10.27, 33.2], [-7.21, 6.27, 32.4], [-4.27, 5.97, 32.28], [-4.14, 8.17, 31.45], [-5.73, 5.03, 30.6], [-7.8, 5.89, 29.55], [-3.81, 6.28, 29.47], [-5.88, 7.14, 28.59], [-4.27, 10.26, 27.72], [-7.2, 6.28, 26.76], [-4.34, 5.9, 26.7], [-4.15, 8.14, 25.74], [-5.65, 5.04, 24.89], [-7.73, 5.94, 24.03], [-3.72, 6.28, 23.83], [-5.78, 7.15, 22.97], [-4.3, 10.2, 22.12], [-7.14, 6.17, 21.28], [-4.2, 5.93, 20.98], [-4.27, 8.14, 20.15], [-9.24, 7.16, 33.2], [-9.08, 9.39, 32.4], [-6.14, 9.08, 32.28], [-6.01, 11.29, 31.45], [-7.59, 8.15, 30.6], [-9.67, 9.0, 29.55], [-5.68, 9.39, 29.47], [-7.74, 10.25, 28.59], [-9.26, 7.15, 27.72], [-9.07, 9.39, 26.76], [-6.2, 9.01, 26.7], [-6.02, 11.26, 25.74], [-7.58, 8.17, 24.93], [-9.62, 9.05, 23.97], [-5.64, 9.39, 23.93], [-7.7, 10.28, 22.91], [-9.18, 7.18, 22.14], [-9.11, 9.36, 21.14], [-6.23, 9.02, 21.11], [-6.08, 11.3, 20.46], [-11.1, 10.27, 33.2], [-10.95, 12.5, 32.4], [-8.01, 12.2, 32.28], [-10.99, 8.17, 31.45], [-9.46, 11.26, 30.6], [0.92, 2.77, 29.55], [-7.55, 12.51, 29.47], [-9.61, 13.36, 28.59], [-11.12, 10.26, 27.72], [-10.94, 12.51, 26.76], [-8.07, 12.13, 26.7], [-11.0, 8.14, 25.74], [-9.45, 11.29, 24.91], [0.96, 2.84, 23.98], [-7.49, 12.51, 23.95], [-9.58, 13.39, 22.96], [-11.11, 10.23, 22.08], [-10.95, 12.42, 21.17], [-8.14, 12.28, 21.2], [-10.87, 8.14, 20.11], [-0.52, 4.04, 33.2], [-0.36, 6.27, 32.4], [2.58, 5.97, 32.28], [-0.4, 1.94, 31.45], [1.13, 5.03, 30.6], [-0.95, 5.89, 29.55], [-12.53, 9.39, 29.47], [0.98, 7.14, 28.59], [-0.54, 4.04, 27.72], [-0.35, 6.28, 26.76], [2.52, 5.9, 26.7], [-0.41, 1.92, 25.74], [1.15, 5.07, 24.92], [-0.89, 5.93, 23.98], [-12.48, 9.42, 23.9], [1.04, 7.16, 22.92], [-0.5, 4.04, 22.1], [-0.29, 6.22, 21.17], [2.63, 5.85, 21.03], [-0.51, 1.87, 20.39]], "largest_force_eV_per_A": 0.076}, "run_times": ["structure search with the learned potential PET-MAD and D3 (232 atoms): 596 s on 16 vCPUs (AMD EPYC).", "r²SCAN+rVV10 relaxation of a slab in our DFT code, 5 runs (100 to 232 atoms): 97 to 2,372 s each on 16 vCPUs (AMD EPYC).", "r²SCAN+rVV10 single point of a slab in our DFT code (232 atoms): 312 s on 60 vCPUs (Intel Xeon).", "r²SCAN+rVV10 single point of a slab in our DFT code, 2 runs (100 to 132 atoms): 111 to 113 s each on 16 vCPUs (AMD EPYC)."]}